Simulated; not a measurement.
{"formula": "SrN2", "space_group": "P4_2/mnm", "property": "relaxed structure and formation energy", "method": {"name": "r²SCAN", "program": "dft", "known_error": "On compounds other than oxides and halides in our tests, it missed measured formation enthalpies by 0.06 eV per atom and volumes by 1.6% on average. Its competing phases and elements may have used any of our builds. Put on one zero, their energies agreed within 0.13 meV per atom in nine of ten, but about one magnetic run in fifty ended in another state."}, "notes": ["A learned potential took the relaxation's first steps, and DFT finished it. No distortion of lower symmetry was looked for, except any that an order of spins or orbitals brings, so the crystal may be unstable against one.", "The hull is built from a list of measured and predicted phases of these elements, in the same method. Most of those were relaxed by a learned potential and then loosely by DFT, which in a few left the potential's cell as it was.", "The formation energy is relative to fcc Sr (ferromagnetic in r²SCAN, unlike the real metal; the moments lower that metal by about 8 meV per Sr atom) and N₂ molecules.", "r²SCAN makes azides too stable beside N₂. In our tests without dispersion, 11 metal azides all came out below their measured formation enthalpies (Gray and Waddington, 1956, Proc. R. Soc. Lond. A 235, 106), by 0.5 to 1.1 eV for each N₃ group. So an azide can seem stable though the real one would release energy by giving off N₂.", "Its gap is called direct or indirect in the zone of the magnetic cell, which is twice as large as the crystal's primitive cell and folds its bands.", "r²SCAN can choose the wrong magnetic order, or give one to a crystal that really has none."], "caution": "Some of these results are doubtful; see the notes after them.", "structure": {"cell": {"a": 4.357, "c": 5.277}, "sites": [["Sr", "2a", 0, 0, 0], ["N", "4f", 0.399, 0.399, 0]], "relaxed_in": "r²SCAN", "before_relaxation": {"source": "a calculated one from the Open Quantum Materials Database", "space_group": "P4_2/mnm", "cell": {"a": 4.294, "c": 5.179}, "sites": [["Sr", "2a", 0, 0, 0], ["N", "4f", 0.398, 0.398, 0]]}}, "values": {"formation_energy_eV_per_atom": -0.595, "energy_above_hull_meV_per_atom": 60, "cohesive_energy_eV_per_atom": 4.39, "band_gap_eV": 0.36, "gap_is_direct": false, "least_direct_gap_eV": 0.54, "density_g_per_cm3": 3.83, "volume_Å3_per_atom": 16.7, "magnetic_order": "antiferromagnetic", "kind_of_order_is_decided_in_this_method": true, "net_moment_μB_per_formula_unit": 0.0, "dimensions_of_bonding": 3, "is_polar": false, "nearest_neighbours_Å": {"N–N": 1.25, "Sr–N": 2.46}, "neighbours": {"Sr": "10 N (2 at 2.46, 4 at 2.71 and 4 at 3.14 Å) [2 more N at 3.70 Å]", "N": "1 N at 1.25 Å and 5 Sr (1 at 2.46, 2 at 2.71 and 2 at 3.14 Å)"}, "lowest_mixture_of_other_formulas": [{"formula": "SrN", "space_group": "C2/m", "share_of_atoms": 0.533, "formation_energy_eV_per_atom": -0.679, "structure_is_from": "the Materials Project"}, {"formula": "Sr(N3)2", "space_group": "Fddd", "share_of_atoms": 0.467, "formation_energy_eV_per_atom": -0.23, "structure_is_from": "the Materials Project"}], "energy_above_that_mixture_meV_per_atom": -125}, "notes_on_the_results": {"notes": ["Through its 10 N, Sr shares faces with 8 Sr, and edges with 8 Sr.", "The crystal lies 60 meV per atom above another structure of this formula, a measured one (COD 1534678) in space group I4/mmm. That structure has a formation energy of −0.654 eV per atom and 15.4 Å³ per atom, and is listed with 3 atoms in its primitive cell. On its own mesh of k-points, that structure's gap is 0.1 eV in r²SCAN (a full calculation may find another magnetic order, and a gap that differs by about 1 eV).", "The relaxed crystal is itself among the listed phases, one built by analogy with a form of YbN₂.", "In r²SCAN, a gap as narrow as this crystal's is often half the real one, or less."]}, "run_times": {"relaxation_and_ground_state": ["The learned potential PET-MAD, first guess at the structure, which DFT may not use (6 atoms): 15 s on 4 vCPUs (AMD EPYC).", "r²SCAN single point, 15 runs: from 9 s (6 atoms, 96 k-points, spin-polarised) to 40 s (6 atoms, 864 k-points, spin-polarised) on 4 vCPUs (Intel Xeon), summing to 4.2 min.", "r²SCAN single point, 2 runs (12 atoms, spin-polarised): 6 s (432 k-points) and 9 s (192 k-points, light settings) on 16 vCPUs.", "r²SCAN relaxation, 10 runs: from 5 s (6 atoms, 864 k-points, 4 steps) to 41 s (12 atoms, 216 k-points, spin-polarised, 10 steps) on 16 vCPUs, summing to 2.1 min.", "r²SCAN relaxation (6 atoms, 360 k-points, 5 steps): 11 s on 4 vCPUs (Intel Xeon).", "r²SCAN single point with band energies, 2 runs (12 atoms, 200 k-points, spin-polarised): 9 s (bands at 72 k-points) and 18 s (bands at 23 k-points) on 16 vCPUs.", "Together these used 64 vCPU-minutes."]}}